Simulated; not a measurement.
{"formula": "CH5N5O6PbS", "space_group": "P-1", "property": "relaxed structure and formation energy", "method": {"name": "r²SCAN+rVV10", "program": "our DFT code", "known_error": "On molecular and organic crystals with hydrogen in our tests, none with a Hubbard U, it put 14 formation energies 0.1 eV per atom below their measured enthalpies, and made volumes 5% too small, on average. Its competing phases and elements may have used any of our builds. Put on one zero, their energies agreed within 0.13 meV per atom in nine of ten, but about one magnetic run in fifty ended in another state."}, "notes": ["The values with spin–orbit coupling rest on a further run, with no atom moved. All the others leave it out. In our tests on six compounds, our DFT code and VASP differed by 0.01 eV per atom on average in the coupling's effect on the formation energy.", "The hull is built from a list of measured and predicted phases of these elements, in the same method. Most of those were relaxed by a learned potential and then loosely by DFT, which in a few left the potential's cell as it was.", "Without spin–orbit coupling, which lowers free atoms of Tl, Pb, Bi and Po, the cohesive energy is too high.", "The formation energy leaves out zero-point energy, which matters with so much hydrogen, and in our tests those of compounds rich in N–H bonds lay 0.06 to 0.19 eV per atom below their measured enthalpies.", "An organic compound can lie far above the hull and still keep, since its bonds change only over high barriers.", "The groups are judged by their atoms' distances, and leave out bonds to metals.", "A label such as N1 counts that element's sites, in the structure's order.", "The formation energy is relative to fcc Pb, graphite, N₂ molecules, H₂ molecules, orthorhombic S₈ and O₂ molecules.", "Our list of phases has no other structure of this formula, so none was compared.", "The gap in r²SCAN+rVV10 is typically 20 to 30% too narrow, by our tests."], "values": {"formation_energy_eV_per_atom": -0.405, "energy_above_hull_meV_per_atom": 519, "cohesive_energy_eV_per_atom": 3.91, "band_gap_eV": 2.99, "gap_is_direct": false, "least_direct_gap_eV": 3.11, "density_g_per_cm3": 3.24, "volume_Å3_per_atom": 11.38, "magnetic_order": "none", "formation_energy_with_spin_orbit_eV_per_atom": -0.389, "band_gap_with_spin_orbit_eV": 3.02, "least_direct_gap_with_spin_orbit_eV": 3.15, "covalent_groups_of_non_metals_per_formula_unit": {"CH5N3S": 1, "NO3": 2}, "dimensions_of_bonding": 1, "is_polar": false, "nearest_neighbours_Å": {"N–H": 1.01, "N–O": 1.23, "C–N": 1.32, "C–S": 1.72, "Pb–N": 2.57}, "neighbours": {"Pb": "1 N at 2.57 Å, 7 O at 2.67 to 2.97 Å and 1 S at 2.74 Å", "C": "2 N at 1.32 and 1.34 Å (118° apart) and 1 S at 1.72 Å", "N1": "2 H at 1.02 Å (110° apart), 1 N at 1.40 Å and 1 Pb at 2.57 Å (N–N–Pb 114°)", "N2": "1 H at 1.02 Å, 1 C at 1.34 Å and 1 N at 1.40 Å (C–N–N 121°)", "N3": "2 H at 1.01 Å (119° apart) and 1 C at 1.32 Å", "N4 and N5": "3 O at 1.23 to 1.27 Å", "H1, H4 and H5": "1 N at 1.01 to 1.02 Å, facing 1 O at 2.08 to 2.17 Å (N–H···O 131 to 149°)", "H2 and H3": "1 N at 1.02 Å, facing 1 O at 1.97 to 1.98 Å (N–H···O 145 to 163°)", "S": "1 C at 1.72 Å and 1 Pb at 2.74 Å (C–S–Pb 99°)", "O1 and O3": "1 N at 1.25 to 1.27 Å and 2 Pb at 2.67 to 2.97 Å", "O2, O4 and O5": "1 N at 1.23 to 1.27 Å and 1 Pb at 2.70 to 2.85 Å (N–O–Pb 93 to 104°)", "O6": "1 N at 1.24 Å"}, "lowest_mixture_of_other_formulas": [{"formula": "NH4HCO3", "space_group": "Pccn", "share_of_atoms": 0.526, "formation_energy_eV_per_atom": -0.965, "structure_is_from": "the Materials Project"}, {"formula": "PbSO4", "space_group": "Pnma", "share_of_atoms": 0.237, "formation_energy_eV_per_atom": -1.642}, {"formula": "N2", "space_group": "P4_2/mnm", "share_of_atoms": 0.21, "formation_energy_eV_per_atom": -0.047, "structure_is_from": "the Materials Project"}, {"formula": "PbS", "space_group": "Fm-3m", "share_of_atoms": 0.026, "formation_energy_eV_per_atom": -0.671, "structure_is_from": "the Materials Project"}], "energy_above_that_mixture_meV_per_atom": 519}, "structure": {"cell": {"a": 5.226, "b": 7.063, "c": 12.339, "alpha": 75.2, "beta": 89.13, "gamma": 79.36}, "sites": [["Pb", "2i", 0.1538, 0.5018, 0.3141], ["C", "2i", -0.0023, 0.7892, 0.8519], ["N", "2i", 0.0047, 0.1658, 0.3464], ["N", "2i", 0.086, 0.8691, 0.7515], ["N", "2i", 0.0968, 0.8256, 0.9408], ["N", "2i", 0.3868, 0.2018, 0.551], ["N", "2i", 0.3925, 0.2952, 0.8106], ["H", "2i", 0.043, 0.7584, 0.0177], ["H", "2i", 0.1465, 0.8258, 0.6008], ["H", "2i", 0.1513, 0.05, 0.3824], ["H", "2i", 0.2254, 0.9187, 0.9336], ["H", "2i", 0.225, 0.9552, 0.7436], ["S", "2i", 0.2411, 0.3524, 0.1302], ["O", "2i", 0.1437, 0.2541, 0.546], ["O", "2i", 0.2023, 0.2128, 0.8422], ["O", "2i", 0.3511, 0.4601, 0.7353], ["O", "2i", 0.3844, 0.779, 0.1512], ["O", "2i", 0.4865, 0.7491, 0.5368], ["O", "2i", 0.5029, 0.1032, 0.6406]], "relaxed_in": "r²SCAN+rVV10", "before_relaxation": {"source": "a calculated one from the Materials Cloud three-dimensional crystals database, as copied in the data set Massive Atomic Diversity", "space_group": "P-1", "cell": {"a": 5.188, "b": 7.307, "c": 12.574, "alpha": 73.28, "beta": 87.11, "gamma": 79.48}, "sites": [["Pb", "2i", 0.1429, 0.4984, 0.312], ["C", "2i", 0.0055, 0.7801, 0.8484], ["N", "2i", 0.0065, 0.1677, 0.3473], ["N", "2i", 0.0891, 0.8629, 0.7463], ["N", "2i", 0.0951, 0.8255, 0.9327], ["N", "2i", 0.3811, 0.2, 0.5474], ["N", "2i", 0.394, 0.2902, 0.8092], ["H", "2i", 0.0501, 0.753, 0.0117], ["H", "2i", 0.1436, 0.8286, 0.5956], ["H", "2i", 0.1638, 0.0582, 0.3795], ["H", "2i", 0.2003, 0.9363, 0.9197], ["H", "2i", 0.22, 0.9581, 0.7333], ["S", "2i", 0.2152, 0.3762, 0.1262], ["O", "2i", 0.1375, 0.2579, 0.5465], ["O", "2i", 0.2002, 0.207, 0.8399], ["O", "2i", 0.356, 0.4543, 0.7348], ["O", "2i", 0.3833, 0.7811, 0.1526], ["O", "2i", 0.4907, 0.7526, 0.5417], ["O", "2i", 0.4961, 0.0961, 0.6352]]}}, "notes_on_the_results": {"notes": ["DFT reaches this structure both by itself and after a learned potential has taken the relaxation's first steps. No distortion of lower symmetry was looked for, except any that an order of spins or orbitals brings, so the crystal may be unstable against one.", "Through its 1 S and 7 O, Pb shares edges with 1 Pb and 3 N, and corners with 2 Pb and 1 N. Through its 3 O, N4 shares an edge with 1 Pb, and a corner with 1 Pb. Through its 3 O, N5 shares edges with 2 Pb. That count leaves out C.", "The strongest bonds, judged by their lengths, form chains, and the shortest contact between those is H–O at 1.98 Å. Between atoms other than H it is N–O at 2.77 Å.", "No moments survive from a start with parallel spins.", "The band gap is indirect, from the zone-boundary point k = (0.5, 0.5, 0.5) to Γ. The least direct gap lies at the zone-boundary point k = (0.5, 0.5, 0.5). Here k is in the reciprocal axes of the conventional cell."]}, "run_times": {"relaxation_and_ground_state": ["The learned potential PET-MAD, first guess at the structure, which DFT may not use (38 atoms): 17 s on 4 vCPUs (AMD EPYC).", "Our DFT code, r²SCAN+rVV10 single point, 3 runs (38 atoms): from 8 s (18 k-points) to 11 s (24 k-points, spin-polarised) on 16 vCPUs (AMD EPYC), summing to 28 s.", "Our DFT code, r²SCAN+rVV10 relaxation, 4 runs (38 atoms): from 16 s (18 k-points, 6 steps) to 33 s (24 k-points, 16 steps) on 16 vCPUs (AMD EPYC), summing to 85 s.", "Our DFT code, r²SCAN+rVV10 single point with band energies, 2 runs (38 atoms, 24 k-points): 9 s (bands at 22 k-points) and 14 s (bands at 107 k-points) on 16 vCPUs (AMD EPYC).", "Our DFT code, r²SCAN+rVV10+SOC single point with band energies (38 atoms, 18 k-points, bands at 12 k-points): 23 s on 16 vCPUs (AMD EPYC).", "Together these used 44 vCPU-minutes."]}}